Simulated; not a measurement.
{"material": "amorphous Ge₄₀In₁₇Te₄₃", "nominal_atomic_percent": {"Ge": 40.0, "In": 17.0, "Te": 43.0}, "how_its_cells_were_made": "A learned potential (a NEP) cooled 6 melts of about 100 atoms (starting temperature 1200 K) at 0.7 K/ps, under 0.3 GPa, and another, PET-MAD, annealed them. VASP, in r²SCAN+rVV10 without spin, then relaxed each glass's atoms and volume at 0 K. The melts were cooled under a load, which was chosen to bring six trial glasses near their measured densities. So fast a quench leaves more disorder than a real glass has, and the composition may really crystallise or unmix.", "cell": "Number 2 of 6. One cell's values scatter about the glass's.", "atoms_in_the_cell": {"Ge": 41, "In": 18, "Te": 44}, "structure": {"method": "A learned potential's quench, last relaxed in r²SCAN+rVV10 by our DFT code.", "cubic_cell_side_angstrom": 14.564, "positions_angstrom": {"Ge": [[1.27, 10.23, 10.54], [7.62, 8.83, 5.71], [3.62, 13.23, 7.01], [11.72, 0.09, 5.47], [4.0, 8.32, 12.92], [7.11, 1.23, 6.05], [1.69, 2.27, 9.37], [7.45, 5.65, 11.6], [5.46, 7.2, 11.22], [0.22, 9.34, 4.54], [4.51, 10.78, 12.77], [3.06, 2.25, 5.32], [4.54, 12.99, 9.33], [3.11, 11.8, 11.05], [9.13, 0.17, 4.9], [7.45, 4.22, 13.74], [0.07, 5.21, 3.28], [4.06, 7.11, 0.59], [13.49, 11.21, 10.68], [12.26, 13.21, 9.54], [1.96, 7.95, 11.45], [1.72, 3.71, 11.63], [10.8, 10.93, 3.61], [12.89, 11.85, 13.09], [7.33, 1.52, 13.77], [12.85, 12.89, 7.03], [13.43, 5.7, 9.53], [7.54, 1.06, 8.46], [1.67, 6.34, 1.23], [4.77, 0.43, 5.58], [1.9, 13.5, 12.37], [7.41, 11.25, 6.57], [6.85, 10.55, 12.08], [8.88, 11.9, 12.68], [0.46, 5.92, 11.48], [2.68, 10.81, 1.35], [12.79, 2.46, 4.97], [11.11, 5.28, 10.29], [6.31, 1.14, 1.59], [4.66, 12.18, 0.27], [11.8, 4.04, 12.33]], "In": [[11.49, 6.75, 5.73], [9.47, 1.7, 11.53], [11.37, 0.42, 1.4], [9.47, 4.84, 2.87], [0.01, 4.43, 6.06], [13.27, 1.75, 12.54], [13.45, 9.33, 2.16], [7.24, 12.99, 8.82], [1.13, 0.51, 2.35], [10.35, 7.37, 14.4], [9.97, 3.75, 8.49], [1.01, 12.66, 6.47], [4.24, 9.1, 7.87], [5.67, 5.16, 7.65], [5.09, 1.84, 12.37], [7.17, 9.81, 1.52], [10.66, 9.53, 8.49], [5.54, 3.44, 2.64]], "Te": [[1.0, 8.75, 0.17], [4.58, 9.08, 2.36], [10.53, 4.07, 5.69], [5.37, 7.46, 5.71], [7.32, 3.63, 9.84], [1.87, 7.23, 3.85], [1.55, 11.55, 3.76], [9.63, 7.2, 11.3], [7.44, 13.97, 11.7], [4.36, 1.04, 9.74], [10.12, 4.18, 14.39], [9.15, 7.39, 7.39], [7.43, 8.44, 13.64], [4.77, 14.08, 3.1], [3.45, 6.71, 9.5], [6.83, 3.7, 5.19], [11.97, 10.5, 6.1], [6.6, 9.23, 9.72], [2.82, 4.25, 6.98], [11.35, 14.26, 13.18], [12.54, 8.82, 10.44], [3.99, 4.45, 12.71], [0.91, 2.63, 13.94], [11.55, 10.34, 0.21], [0.27, 0.18, 10.66], [0.43, 12.64, 14.38], [12.29, 6.64, 2.97], [13.31, 5.99, 13.44], [10.25, 0.95, 8.55], [6.43, 5.78, 1.29], [12.46, 13.2, 3.28], [3.57, 0.04, 14.1], [8.92, 1.39, 2.55], [13.86, 7.05, 7.28], [2.75, 3.31, 2.93], [8.39, 12.24, 4.23], [4.83, 11.17, 5.83], [13.61, 3.22, 8.63], [9.83, 11.87, 9.7], [8.82, 8.41, 3.37], [12.84, 2.67, 2.28], [7.48, 12.42, 0.52], [1.49, 9.93, 7.92], [0.83, 0.91, 5.54]]}}, "density": {"method": "The volume that VASP's r²SCAN+rVV10 gave after the learned potential's quench.", "known_error": "It was about 4% under the measured density in 32 chalcogenide glasses and films.", "g_per_cm3": 5.73}, "thermal_conductivity": {"method": "Calculated by the harmonic theory of Allen and Feldman, in r²SCAN+rVV10 without spin, by our plane-wave PAW DFT code. That relaxed the cell's atoms again at its volume, to 0.003 eV/Å, and found its force constants by perturbation theory, at 300 eV and Γ. They were interpolated to 4×4×4 wavevectors. The long-ranged forces of the Born charges are left out in this cell, where the filled and empty levels at that k-point, which may be a defect's, lie within 0.5 eV, and the levels there are smeared by 0.05 eV. A mode's diffusivity sums its couplings to the others by the heat flux, and we gave that sum's delta function a Gaussian's standard deviation of 0.32 meV, which is four spacings of the lower half of the modes. The modes have Bose–Einstein statistics, and the structure is frozen at every temperature. Anharmonicity, the long free paths of sound waves, any electrons' heat and a film's interfaces are left out.", "known_error": "It usually reads low, and it failed its check on changes. For about 35 chalcogenide glasses and films at room temperature, it gave a median of about 0.75 of the measured value, and 0.6 to 1.15 for eight in ten. Most bulk selenides read about 0.7, as did Ge₂Sb₂Te₅, the best-measured film, while one laboratory's films and two Te-rich glasses mostly read high. It followed the changes among bulk Ge–Ga–Se glasses, but among like tellurides it did worse than assuming none. Other temperatures are unchecked, and many such glasses soften or crystallise below 600 K.", "at_300_k_w_per_m_k": 0.181, "along_x_y_and_z_at_300_k_w_per_m_k": [0.199, 0.18, 0.165], "by_temperature_w_per_m_k": {"100 K": 0.167, "150 K": 0.175, "200 K": 0.179, "250 K": 0.18, "300 K": 0.181, "400 K": 0.182, "500 K": 0.183, "600 K": 0.183}}, "run_times": ["r²SCAN+rVV10 relaxation, perturbation theory and Allen–Feldman sums in our DFT code (103 atoms): 984 s on 16 vCPUs (AMD EPYC)."]}